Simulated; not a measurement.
{"title": "Selective deposition: a molecule's loss from a full layer of HexSH [hexanethiol] on amorphous HfO₂ with 6.7 OH per nm², by H₂O [water]", "notation": "A star marks what is bound to the surface. Where an atom or a bond is called the face's, it may be the layer's.", "scope": "Only a few sorts of loss were searched, and “the by-product” is whatever leaves the layer. No other isomer of what leaves was searched.", "series": [{"series": "Selective deposition: a molecule's loss from a layer of HexSH [hexanethiol] on each surface, by H₂O [water]", "what_changes": "the surface"}, {"series": "Selective deposition: a molecule's loss from a layer of each inhibitor on amorphous HfO₂ with 6.7 OH per nm², by H₂O [water]", "what_changes": "the inhibitor"}, {"series": "Selective deposition: a molecule's loss from a layer of HexSH [hexanethiol] on amorphous HfO₂ with 6.7 OH per nm², by each co-reactant", "what_changes": "the co-reactant"}], "method": {"slab": "The slab was cut from a glass that the learned potential PET-MAD-S 1.6 quenched from the melt, and that r²SCAN+rVV10 relaxed to zero stress. Its lower part is held, and carries three split water molecules. That potential placed the water, and annealed the slab, and r²SCAN+rVV10 then chose among several forms. It carries a layer of C₆H₁₃S from HexSH, held by S–Hf bonds, in place of some of the face's OH (HexSH + OH* → C₆H₁₃S* + H₂O), with 5 in the cell, or 4.2 per nm². Learned potentials proposed that packing, and it's full by our own criterion. For each sort of loss up to three molecules were tried, from the half that the potential finds better held (or the nearest pairs, for a disulfide), and the easiest is given. A weaker one may go sooner, and the last ones later. For this record DFT relaxed all but the 49 held atoms of the slab's 195 (Hf₂₈C₃₀H₇₄S₅O₅₈), in a periodic cell of 11.05 by 10.82 Å at 92° (1.19 nm²) that is 35 Å high.", "dft": "Plane-wave PAW DFT, with a cutoff of 540 eV (around which the plane waves fade out), the Γ point alone, Gaussian smearing of 0.01 eV and a dipole correction. Each gas is one molecule in a box, at the same cutoff. Structures were converged on r²SCAN+rVV10's own forces, to 0.03 eV/Å unless a doubt says otherwise, by our optimiser, in which a learned potential only chooses the next point. Each energy is then a single point with a search for lower electronic states, magnetic ones included. The values in HSE06-D3(BJ), optB88-vdW, rev-vdW-DF2 and ωB97M-V are such single points on r²SCAN+rVV10's structures, and not those methods' own minima or saddles.", "search_for_poses": "The bound state is the lowest unreacted one that the searches for reactions met, so only places near the reacting sites were tried.", "search_for_reactions": "The sorts of reaction were chosen by rule, from the molecule's groups and the face's sites. Each was searched with the potential PET-MAD (PET-MAD-S 1.6, learned from r²SCAN without spin), with D3(BJ) added, from many docked starts at a few sites of each kind, by climbing from half-made bonds and by driving them. DFT followed the likeliest paths of the likeliest sorts, going by their tops and by how firmly their products are held. A product is its own path's, and a lower one may lie at another site. A saddle has a negative curvature in DFT, and was followed down on both sides. No barrier was searched for between the gas, the bound state and a path's own start. A lower path, or another reaction altogether, may exist.", "warnings": "The optimiser's points go through the program's interface for dynamics, which can warn of a trajectory's energy whenever the search jumps to an unrelated structure. A real change of electronic state at a given structure shows against its single point, and is then listed as a doubt.", "states": "All of these are r²SCAN+rVV10's, unless a key names another method. An atom's number is its place in the cell, and a bonded neighbour is any atom within about 1.3 times the sum of the covalent radii, which at a saddle can be a mere contact. Energies count from the surface before the step, with any arriving gas far away. An imaginary wavenumber is from DFT's curvature along a direction that the optimiser's model gave, so its size is a lower limit. A slab's gap and edges are those of the whole thin slab at its k-points, surface states and underside included, so they aren't the material's own. Where a molecule has no bound empty level, its LUMO is a state of its box. The dipole is the whole cell's, and is positive where its positive end is on top. Lists of vibrations hold the other atoms still, and so can give a smaller imaginary one. Positions are those of the molecule and the atoms that hold it, with the vacuum along +z."}, "known_errors": ["This method's transition states missed our check against measurements: r²SCAN+rVV10 put 18 of 19, mostly of small molecules on silicon and metals, lower against the gas than experiments do, and was off by 0.38 eV on average (76% of their mean size, or 3.7 decades in a rate at 250 °C), and rev-vdW-DF2 by 0.30 eV (59%). A second check judged r²SCAN+rVV10's mean errors by pass marks that we fixed beforehand. Its measurements are mostly of small molecules, and its desorptions mostly of weakly bound ones, near 200 K. The 55 free-energy barriers to desorption from metals were 22% off, mostly too high, which passes, but is no better than guessing one value for all (rev-vdW-DF2 was 30% off, mostly too low, and misses). Without Au and Ag r²SCAN+rVV10's error is 32%, which would miss. The 31 on bare oxides and graphite were 18% off, which passes (rev-vdW-DF2 was 29% off, and misses). The 20 prefactors of desorption were 1.5 decades off, mostly too high, which only just passes, but is no better than guessing one value for all. The 16 free-energy barriers to a first reaction on metals were 26% off, mostly too low, which misses (rev-vdW-DF2 was 26% off, mostly too low, and misses). The 14 free-energy barriers to a layer's decomposition on metals were 51% off, mostly too high, which misses, and is no better than guessing one value for all (rev-vdW-DF2 was 50% off, and misses). The worst was four times too high, in a perfect layer that left its fragments no free site, and 3 more layers gave no value. The 10 chances that a precursor reacts at a collision were 4.2 decades off, too high in 8, which misses, and is no better than guessing one value for all (rev-vdW-DF2 was 4.0 decades off, too high in 8, and misses). About half of those references are our estimates from the dose that saturates a face, whereas the calculation is for its best site. The 12 chances that H₂ or CH₄ reacts at a collision with a metal were 1.6 decades off, too high in 12, which passes (rev-vdW-DF2 was 1.0 decades off, too high in 10, and passes). The 43 full layers' densities were 27% off, which misses. On metals the outcome was right for 42 of 43 molecules that react on heating, and 18 of 27 that leave whole, which misses. Another 5 of its slowest cases hadn't ended. No rate was checked for a precursor of Mo, Ru or Hf, on a native oxide, or for any precursor on a layer.", "Outside the rates, energies are electronic ones, extrapolated to no smearing, with no zero-point, thermal or entropy terms and no spin–orbit coupling. They hold for this slab and coverage, and the slab's size wasn't varied for this case.", "The layer is one small, perfect patch, and its neighbours' rearranging adds noise to every energy. A molecule beside a gap, a step or an earlier loss may go much sooner. One that has made further bonds to the face or to its neighbours, which this layer leaves out, may go much later.", "These are calculated steps on ideal slabs, and no forecast of whether or where a film grows, even where the methods agree. A rule that we built on such steps called 22 of 50 published cases of selective deposition rightly (44%), where always saying “no selectivity” gets 25."], "doubts": ["This is one patch of 1.2 nm² of one glass, whose sites differ from each other and from other patches'.", "Some of these results are doubtful; see the notes after them."], "binding": {"value": {"quantity": "adsorption energy, which is negative where it binds. With its sign turned it's the barrier to desorption, if none lies in the way of adsorption", "eV": {"r²SCAN+rVV10": -0.76, "HSE06-D3(BJ)": -0.63, "optB88-vdW": -0.67, "rev-vdW-DF2": -0.58, "ωB97M-V": -0.78}, "agreement": "The slab's 5 methods with dispersion agree on the sign, and span 0.20 eV, or 26% of r²SCAN+rVV10's value."}, "held_by": "1 bond between its O and the face's Hf and 1 hydrogen bond between its H and the face's O", "shortest_distances_Å": {"its O to the face's Hf": 2.42, "its H to the face's O": 2.18}, "states": {"the surface alone": {"bonded_neighbours_Å": {"Hf78": "O51 2.04, O65 2.07, O77 2.14, O53 2.15, O75 2.16, O92 2.18, O80 2.37"}, "bader_charges_e": {"Hf78": 2.7}, "gap_eV": {"r²SCAN+rVV10": 3.36, "HSE06-D3(BJ)": 4.24}, "band_edges_from_the_vacuum_eV": {"r²SCAN+rVV10": {"highest_filled": -5.34, "lowest_empty": -1.98}, "HSE06-D3(BJ)": {"highest_filled": -5.83, "lowest_empty": -1.59}}, "dipole_e_Å": 0.16}, "the free molecule": {"bonded_neighbours_Å": {"O196": "H197 0.96, H198 0.96", "H198": "O196 0.96"}, "bader_charges_e": {"O196": -1.13, "H198": 0.57}, "homo_lumo_gap_eV": {"r²SCAN+rVV10": 7.22, "HSE06-D3(BJ)": 7.97}}, "the bound molecule": {"bonded_neighbours_Å": {"Hf78": "8 O at 2.06 to 2.42", "O196": "H197 0.97, H198 0.97, Hf78 2.42", "H198": "O196 0.97"}, "bader_charges_e": {"Hf78": 2.73, "O196": -1.21, "H198": 0.61, "sum over the atoms from the gas": 0.01}, "gap_eV": {"r²SCAN+rVV10": 3.45, "HSE06-D3(BJ)": 4.34}, "dipole_e_Å": 0.32}}, "vibrations": {"method": "r²SCAN+rVV10, harmonic, with imaginary wavenumbers written as negative", "moving_atoms": "H2O2", "zero_point_energy_less_the_reactants_eV": 0.1, "wavenumbers_per_cm": [3794, 3693, 1555, 621, 577, 501, 437, 393, 294, 247, 191, 148]}, "positions_Å": "Hf78 1.89 3.33 15.17; O196 0.36 2.86 16.98; H197 0.57 2.16 17.62; H198 0.28 3.70 17.45"}, "reactions": [{"sort": "the group's replacement by the co-reactant", "equation": "C₆H₁₃S* + H₂O → HexSH + OH*", "reacting_bonds": {"where_the_path's_search_began": "at a Hf atom bonded to five O and one S, for the third molecule that was tried", "bonds_to_form": ["H197–S162", "O196–Hf73"], "bonds_to_break": ["O196–H197"], "bonds_free_to_break_or_stay": ["S162–Hf73", "S162–Hf74"]}, "outcome": "One saddle was found on the path.", "values": [{"quantity": "barrier, from the bound molecule to the highest saddle", "eV": {"r²SCAN+rVV10": 1.08, "HSE06-D3(BJ)": 1.08, "optB88-vdW": 0.98, "rev-vdW-DF2": 0.97, "ωB97M-V": 1.2}, "agreement": "The slab's 5 methods with dispersion span 0.23 eV, or 21% of r²SCAN+rVV10's value."}, {"quantity": "energy of the highest saddle, from the reactants apart", "eV": {"r²SCAN+rVV10": 0.32, "HSE06-D3(BJ)": 0.46, "optB88-vdW": 0.31, "rev-vdW-DF2": 0.38, "ωB97M-V": 0.42}, "agreement": "The slab's 5 methods with dispersion agree on the sign, and span 0.15 eV, or 47% of r²SCAN+rVV10's value."}, {"quantity": "reaction energy with all the products on the surface, from the reactants apart", "eV": {"r²SCAN+rVV10": 0.26, "HSE06-D3(BJ)": 0.41, "optB88-vdW": 0.26, "rev-vdW-DF2": 0.34, "ωB97M-V": 0.3}, "agreement": "The slab's 5 methods with dispersion agree on the sign, and span 0.15 eV, or 58% of r²SCAN+rVV10's value."}, {"quantity": "reaction energy with the by-product in the gas, from the reactants apart", "eV": {"r²SCAN+rVV10": 0.46, "HSE06-D3(BJ)": 0.66, "optB88-vdW": 0.67, "rev-vdW-DF2": 0.42, "ωB97M-V": 0.59}, "agreement": "The slab's 5 methods with dispersion agree on the sign, and span 0.25 eV, or 54% of r²SCAN+rVV10's value."}, {"quantity": "desorption energy of the by-product, which includes the surface's relaxation afterwards, with no barrier searched for", "eV": {"r²SCAN+rVV10": 0.2, "HSE06-D3(BJ)": 0.25, "optB88-vdW": 0.41, "rev-vdW-DF2": 0.08, "ωB97M-V": 0.29}, "agreement": "The slab's 5 methods with dispersion agree on the sign, and span 0.33 eV, or 165% of r²SCAN+rVV10's value."}], "states": [{"state": "the path's start", "is": "a minimum", "energy_eV": -0.57, "lengths_Å": {"H197–S162": 2.32, "O196–Hf73": 2.56, "O196–H197": 0.97, "S162–Hf73": 2.59, "S162–Hf74": 2.77}}, {"state": "the saddle", "is": "a saddle", "energy_eV": 0.32, "lengths_Å": {"H197–S162": 1.4, "O196–Hf73": 2.15, "O196–H197": 1.61, "S162–Hf73": 2.75, "S162–Hf74": 2.89}, "angles_deg": {"O196–H197–S162": 126, "Hf73–S162–H197": 73, "Hf74–S162–H197": 113, "H197–O196–Hf73": 90, "S162–Hf73–O196": 65}, "imaginary_wavenumber_per_cm": 290, "bonded_neighbours_Å": {"Hf73": "O63 2.02, O59 2.05, O76 2.05, O196 2.15, O66 2.17, O67 2.51, S162 2.75", "Hf74": "O51 1.95, O58 2.05, O66 2.05, O72 2.15, O92 2.27, S102 2.67, S162 2.89", "S162": "H197 1.40, C161 1.82, Hf73 2.75, Hf74 2.89", "O196": "H198 0.96, Hf73 2.15", "H197": "S162 1.40"}, "bader_charges_e": {"Hf73": 2.68, "Hf74": 2.62, "S162": -0.4, "O196": -1.26, "H197": 0.26}, "gap_eV": {"r²SCAN+rVV10": 3.39, "HSE06-D3(BJ)": 4.28}, "dipole_e_Å": 0.34}, {"state": "the path's end", "is": "a minimum", "energy_eV": 0.26, "lengths_Å": {"H197–S162": 1.34, "O196–Hf73": 2.1, "O196–H197": 2.08, "S162–Hf73": 2.75, "S162–Hf74": 3.04}, "bonded_neighbours_Å": {"Hf73": "O63 2.01, O76 2.05, O59 2.06, O196 2.10, O66 2.19, O67 2.55, S162 2.75", "Hf74": "O51 1.94, O66 2.03, O58 2.05, O72 2.14, O92 2.28, S102 2.67, S162 3.04", "S162": "H197 1.34, C161 1.81, Hf73 2.75, Hf74 3.04", "O196": "H198 0.96, Hf73 2.10", "H197": "S162 1.34"}, "bader_charges_e": {"Hf73": 2.67, "Hf74": 2.62, "S162": -0.19, "O196": -1.26, "H197": 0.08}, "gap_eV": {"r²SCAN+rVV10": 3.38, "HSE06-D3(BJ)": 4.26}, "dipole_e_Å": 0.37}, {"state": "the surface after the step", "is": "a minimum", "lengths_Å": {"O196–Hf73": 2.09}, "bonded_neighbours_Å": {"Hf73": "O59 1.94, O63 2.05, O196 2.09, O76 2.10, O66 2.17, O67 2.38", "Hf74": "O51 2.00, O66 2.02, O58 2.07, O72 2.17, O92 2.31, O196 2.36, S102 2.66", "O196": "H198 0.96, Hf73 2.09, Hf74 2.36"}, "bader_charges_e": {"Hf73": 2.68, "Hf74": 2.67, "O196": -1.31}, "gap_eV": {"r²SCAN+rVV10": 3.38, "HSE06-D3(BJ)": 4.27}, "band_edges_from_the_vacuum_eV": {"r²SCAN+rVV10": {"highest_filled": -5.2, "lowest_empty": -1.82}, "HSE06-D3(BJ)": {"highest_filled": -5.7, "lowest_empty": -1.43}}, "dipole_e_Å": 0.25, "other_bonds_since_the_reactants": "Hf74–O196 formed"}, {"state": "the leaving gas", "is": "a molecule of C₆H₁₄S", "lengths_Å": {"H197–S162": 1.34}, "bonded_neighbours_Å": {"S162": "H197 1.34, C161 1.82", "H197": "S162 1.34"}, "bader_charges_e": {"S162": 0.0, "H197": -0.06}, "homo_lumo_gap_eV": {"r²SCAN+rVV10": 5.37, "HSE06-D3(BJ)": 5.76}}], "vibrations_at_its_top": {"method": "r²SCAN+rVV10, harmonic, with imaginary wavenumbers written as negative", "moving_atoms": "C6H15OS", "zero_point_energy_less_the_reactants_eV": -0.04, "wavenumbers_per_cm": [3822, 3114, 3086, 3079, 3056, 3051, 3038, 3031, 3009, 3005, 3000, 2995, 2986, 2973, 2090, 1499, 1489, 1488, 1478, 1467, 1463, 1436, 1397, 1385, 1373, 1333, 1330, 1326, 1308, 1279, 1265, 1227, 1210, 1135, 1110, 1075, 1060, 1039, 1016, 989, 899, 887, 825, 767, 743, 734, 714, 632, 483, 453, 437, 418, 286, 264, 262, 251, 208, 189, 170, 163, 139, 132, 110, 95, 93, 80, 70, 48, -283]}, "positions_Å": {"the saddle": "O51 3.78 2.80 14.52; O58 4.40 0.11 14.66; O59 6.99 -0.38 13.58; O63 8.84 1.77 14.17; O66 6.43 1.83 14.98; O67 8.19 -2.16 14.97; O72 5.62 3.38 16.84; Hf73 7.96 0.32 15.25; Hf74 4.60 1.72 15.91; O76 9.91 -0.30 15.29; O92 3.09 3.10 16.88; S102 3.17 -0.10 17.25; C156 5.13 -3.50 24.34; C157 5.53 -3.69 22.89; C158 5.31 -2.45 22.04; C159 5.80 -2.63 20.61; C160 5.65 -1.36 19.78; C161 6.17 -1.58 18.37; S162 6.32 -0.02 17.44; H163 5.71 -2.70 24.81; H164 5.28 -4.41 24.93; H165 4.07 -3.23 24.42; H166 4.99 -4.54 22.45; H167 6.59 -3.96 22.84; H168 4.24 -2.20 22.03; H169 5.82 -1.60 22.49; H170 5.27 -3.46 20.13; H171 6.86 -2.93 20.62; H172 6.19 -0.54 20.26; H173 4.60 -1.06 19.73; H174 7.16 -2.04 18.37; H175 5.50 -2.21 17.78; O196 8.50 1.47 16.98; H197 7.49 0.61 17.89; H198 9.41 1.75 17.08", "the surface after the step": "O51 3.83 2.77 14.55; O58 4.41 0.11 14.64; O59 6.99 -0.38 13.51; O63 8.84 1.78 14.34; O66 6.44 1.86 14.87; O67 8.15 -2.14 14.94; O72 5.71 3.40 16.86; Hf73 7.82 0.21 15.16; Hf74 4.75 1.68 15.95; O76 9.84 -0.30 15.37; O92 3.19 3.10 16.90; S102 3.30 -0.09 17.32; O196 6.47 0.29 16.77; H198 6.28 -0.39 17.41"}}], "rates": {"about": "Rates are by transition-state theory, from each named method's energies on r²SCAN+rVV10's structures, with a value for each temperature. The spread is the range of the methods' logarithms. rev-vdW-DF2 and optB88-vdW are close kin, so their agreement shows little. Gases are ideal, with their translation, rigid rotation, symmetry number and spin. Calculated vibrations are r²SCAN+rVV10's harmonic ones, of the whole molecule and of the surface's light atoms that it engages. A small imaginary one counts as real, and any under 50 cm⁻¹ is raised to that. Every site is taken to cover 0.2 nm², to match the calculated one, to ignore its neighbours and to trap each molecule that strikes it while it's empty. Desorption follows from that by detailed balance. “At once” marks a constant over kT/h, about 10¹³ s⁻¹, where this theory fails and no spread is given. A reaction's rate is how fast an unreacted site is converted for good, if that were its only reaction. A layer's group that leaves as a molecule counts as lost only once it's in the gas. The rate includes the wait for a molecule, so it can't exceed the collisions, and methods that all reach that limit may still differ on the barrier. Tunnelling, other conformers and a weakly bound molecule's free gliding are left out, so the spread isn't the whole error. These are single steps on an ideal face, and not rates of growth.", "celsius": [150, 250, 350, 450], "gas_pressure_Pa": 10, "log10_collisions_with_a_site_per_second": [4.8, 4.7, 4.7, 4.7], "the_whole_molecule": {"vibrations": "calculated", "entropy_of_adsorption_J_per_mol_K_at_250_C_and_1_bar": -144, "desorption": {"log10_prefactor_per_second_at_250_C": 16.0, "arrhenius_activation_energy_eV_at_250_C": {"r²SCAN+rVV10": 0.64, "rev-vdW-DF2": 0.47, "optB88-vdW": 0.55, "HSE06-D3(BJ)": 0.51, "ωB97M-V": 0.66}, "log10_rate_constant_per_second": {"r²SCAN+rVV10": [8.4, 9.9, 10.8, 11.5], "rev-vdW-DF2": [10.4, 11.5, 12.2, 12.7], "optB88-vdW": [9.5, 10.8, 11.6, 12.2], "HSE06-D3(BJ)": [9.9, 11.1, 11.9, 12.4], "ωB97M-V": [8.2, 9.7, 10.7, 11.4], "spread": [2.2, 1.8, 1.5, 1.3]}}, "log10_share_of_sites_taken_if_it_did_not_react": {"r²SCAN+rVV10": [-3.6, -5.1, -6.1, -6.9], "rev-vdW-DF2": [-5.7, -6.8, -7.5, -8.1], "optB88-vdW": [-4.7, -6.0, -6.9, -7.5], "HSE06-D3(BJ)": [-5.1, -6.4, -7.2, -7.8], "ωB97M-V": [-3.4, -5.0, -6.0, -6.7], "spread": [2.3, 1.8, 1.5, 1.4]}}, "reactions": [{"equation": "C₆H₁₃S* + H₂O → HexSH + OH*", "vibrations": "calculated", "over_its_transition_state_from_the_bound_molecule": {"log10_prefactor_per_second_at_250_C": 13.0, "arrhenius_activation_energy_eV_at_250_C": {"r²SCAN+rVV10": 0.95, "rev-vdW-DF2": 0.84, "optB88-vdW": 0.85, "HSE06-D3(BJ)": 0.96, "ωB97M-V": 1.08}, "log10_rate_constant_per_second": {"r²SCAN+rVV10": [1.7, 3.9, 5.3, 6.4], "rev-vdW-DF2": [3.0, 4.9, 6.2, 7.2], "optB88-vdW": [2.9, 4.8, 6.2, 7.1], "HSE06-D3(BJ)": [1.6, 3.8, 5.3, 6.4], "ωB97M-V": [0.2, 2.7, 4.3, 5.5], "spread": [2.8, 2.2, 1.9, 1.7]}}, "log10_reverse_rate_constant_per_second": {"r²SCAN+rVV10": [12.8, 12.9, 12.9, 12.9], "rev-vdW-DF2": ["at once", "at once", 13.1, 13.1], "optB88-vdW": [12.9, 12.9, 13.0, 13.0], "HSE06-D3(BJ)": ["at once", 13.0, 13.0, 13.0], "ωB97M-V": [12.0, 12.2, 12.4, 12.5], "spread": [null, null, 0.7, 0.6]}, "desorption_of_its_by_product": "at once", "log10_chance_that_a_colliding_molecule_reacts_before_it_leaves": {"r²SCAN+rVV10": [-6.7, -6.0, -5.5, -5.1], "rev-vdW-DF2": [-7.6, -6.7, -6.0, -5.6], "optB88-vdW": [-6.6, -5.9, -5.4, -5.1], "HSE06-D3(BJ)": [-8.3, -7.3, -6.6, -6.1], "ωB97M-V": [-7.9, -7.0, -6.4, -5.9], "spread": [1.7, 1.4, 1.2, 1.0]}, "log10_rate_per_site_per_second": {"r²SCAN+rVV10": [-1.9, -1.3, -0.8, -0.5], "rev-vdW-DF2": [-2.8, -1.9, -1.3, -0.9], "optB88-vdW": [-1.8, -1.2, -0.7, -0.4], "HSE06-D3(BJ)": [-3.6, -2.6, -1.9, -1.4], "ωB97M-V": [-3.2, -2.3, -1.7, -1.2], "spread": [1.8, 1.4, 1.2, 1.0]}}]}, "notes_on_the_results": {"doubts": ["The layer is crowded, in that its weakest molecule gains 0.8 eV less than a lone one in r²SCAN+rVV10. Any one molecule's loss can relieve that, so a fast loss may only thin the layer."]}, "run_times": ["r²SCAN+rVV10 relaxation, with the learned potential PET-MAD choosing the steps, 5 runs (177 to 198 atoms): 82 to 996 s each on 16 vCPUs (AMD EPYC, Intel Xeon).", "r²SCAN+rVV10 single point, with a search for lower electronic states, 8 runs (177 to 198 atoms): 151 to 514 s each on 16 vCPUs (AMD EPYC, Intel Xeon).", "r²SCAN+rVV10 relaxation of a molecule in the DFT code, with the learned potential PET-MAD choosing the steps, 2 runs (3 to 21 atoms): 14 to 31 s each on 8 vCPUs (AMD EPYC).", "r²SCAN+rVV10 single point of a molecule in the DFT code, with a search for lower electronic states, 2 runs (3 to 21 atoms): 15 to 97 s each on 8 vCPUs (AMD EPYC, Intel Xeon).", "search for the step's paths with the learned potential PET-MAD and D3(BJ) (198 atoms): 7,411 s on 32 vCPUs (AMD EPYC).", "r²SCAN+rVV10 search for saddles and their ends in the DFT code, with the learned potential PET-MAD choosing the steps (198 atoms): 505 s on 16 vCPUs (AMD EPYC).", "anneals by molecular dynamics, and relaxations with a learned potential, and not DFT (177 atoms): 76 s on one shared H100.", "rev-vdW-DF2 single point of a molecule in the DFT code, with a search for lower electronic states, 2 runs (3 to 21 atoms): 9 to 85 s each on 8 vCPUs (AMD EPYC).", "optB88-vdW single point of a molecule in the DFT code, with a search for lower electronic states, 2 runs (3 to 21 atoms): 16 to 83 s each on 8 vCPUs (AMD EPYC).", "HSE06-D3(BJ) single point of a molecule in the DFT code, with a search for lower electronic states (3 atoms): 10 s on 8 vCPUs (AMD EPYC).", "ωB97M-V single point of a molecule in the DFT code, with a search for lower electronic states (3 atoms): 44 s on 8 vCPUs (AMD EPYC).", "HSE06-D3(BJ) single point of a molecule in the DFT code, with a search for lower electronic states (21 atoms): 9 s on one H200.", "ωB97M-V single point of a molecule in the DFT code, with a search for lower electronic states (21 atoms): 20 s on one H200.", "rev-vdW-DF2 single point, with a search for lower electronic states (195 atoms): 125 s on 16 vCPUs (AMD EPYC).", "optB88-vdW single point, with a search for lower electronic states (195 atoms): 98 s on 16 vCPUs (Intel Xeon).", "HSE06-D3(BJ) single point, with a search for lower electronic states (195 atoms): 25 s on one H200.", "ωB97M-V single point, with a search for lower electronic states (195 atoms): 53 s on one H200.", "rev-vdW-DF2 single points on 4 structures in the DFT code, with a search for lower electronic states (198 atoms): 351 s on 16 vCPUs (AMD EPYC).", "optB88-vdW single points on 4 structures in the DFT code, with a search for lower electronic states (198 atoms): 386 s on 16 vCPUs (AMD EPYC).", "HSE06-D3(BJ) single points on 4 structures in the DFT code, with a search for lower electronic states (198 atoms): 109 s on one H200.", "ωB97M-V single points on 4 structures in the DFT code, with a search for lower electronic states (198 atoms): 227 s on one H200.", "r²SCAN+rVV10 force constants by finite differences in the DFT code, 9 runs (177 to 198 atoms): 224 to 3,187 s each on 16 vCPUs (AMD EPYC, Intel Xeon).", "r²SCAN+rVV10 force constants by finite differences in the DFT code, 2 runs (3 to 21 atoms): 57 to 1,722 s each on 8 vCPUs (AMD EPYC, Intel Xeon)."]}